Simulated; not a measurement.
{"formula": "DyCuAl", "space_group": "P-62m", "property": "optical response and colour of a metal", "method": {"name": "r²SCAN", "program": "our DFT code", "known_error": "In our tests on 21 metals, its reflectance near 633 nm missed the measured one by 4 percentage points in the median, but by 19 to 28 in copper, TiN and AuAl₂, and in an earlier test by 38 in VN."}, "notes": ["The spectrum is that of independent particles, without local fields or spin–orbit coupling. The free electrons' damping isn't calculated, but taken as 0.1 eV. The transitions between bands are smeared by 0.1 eV, and their lifetimes, which would smooth peaks and dips, are left out.", "A reflectance is a flat surface's at normal incidence, and the colour is that of its mirror reflection in daylight. They and ε are means over polarisations. The film is free-standing and has that mean ε, and the sunlight is AM1.5G. The sphere is far smaller than the wavelength, and a value for a range is a mean over photon energy.", "r²SCAN puts the filled d bands of Cu too high, so any transitions from them begin too low, in a true metal by some tenths of an eV. The 4f electrons of Dy are held in the core, so every transition from or to them is missing.", "The lowest plasmon is taken as the first energy at which ε₁ rises through zero with an ε₂ under 2, or under 5 if that zero is sharp. The strongest peak of energy loss can lie far higher. Over 8 eV ε₁ often grazes zero, so the plasmon can be many eV wide, and another zero could have counted. Its energy hasn't been tested against measurement.", "The remaining notes are on the crystal's structure and ground state.", "Dy is calculated as trivalent, with its 4f electrons held in the core, so their moment and levels are left out. Its PAW file is pslibrary's, regenerated with an added f projector that was set by agreement with VASP."], "caution": "The crystal's structure or ground state is in some doubt; see the notes after the results.", "structure": {"cell": {"a": 7.006, "c": 3.978}, "sites": [["Dy", "3f", 0.4156, 0, 0], ["Cu", "1a", 0, 0, 0], ["Cu", "2d", "1/3", "2/3", 0.5], ["Al", "3g", 0.7664, 0, 0.5]], "relaxed_in": "r²SCAN", "starting_structure": "a calculated one from the Materials Project"}, "values": {"unscreened_plasma_energy_of_free_electrons_eV": 3.78, "least_unscreened_plasma_energy_over_polarisations_eV": 3.4, "polarisation_of_plasmon_and_onset": "along c", "lowest_plasmon_eV": 14.44, "interband_onset_eV": null, "reflectance_percent": {"450 nm": 54, "550 nm": 53, "633 nm": 53, "650 nm": 54}, "permittivity_at_633_nm": {"ε1": -0.5, "ε2": 19}, "interband_ε2": {"0.5 eV": 46, "0.75 eV": 37, "1 eV": 32, "1.25 eV": 25, "1.5 eV": 26, "2 eV": 18, "3 eV": 13, "5 eV": 6.8}, "plasmonic_quality_−ε1/ε2_at_633_nm": 0.03, "colour_CIELAB": {"L*": 78, "a*": 0, "b*": 0, "C*": 0}, "sunlight_absorbed_by_an_opaque_piece_percent": 42, "daylight_through_a_10_nm_film_percent": 24, "width_of_hyperbolic_range_eV": 0.0, "absorption_of_a_small_sphere_in_water_um2_per_um3": {"400 to 700 nm": 16, "700 to 1350 nm": 5.5}, "mean_interband_ε2_from_800_to_2500_nm": 32}, "ground_state": {"method": "r²SCAN", "program": "our DFT code", "energy_above_hull_meV_per_atom": 0, "magnetic_order_without_4f_moments": "none"}, "notes_on_the_results": {"notes": ["The free electrons' plasma energy is 3.78 eV (3.4 across c and 4.5 along c). The plasmon is given for light polarised along c, where the crystal conducts best. That polarisation's ε₁ first rises through zero at 1.31 eV, but with an ε₂ of 17 that is too damped to count as a plasmon. The lowest zero that is sharp, or has little loss, is the plasmon at 14.44 eV.", "For light polarised along c, the ε₂ of the transitions between bands is already over 1 at 0.3 eV, the lowest energy that is looked at, so no onset is given. A clear window, in which it stays under 1 just above the plasmon, is looked for only where the plasmon lies under 5 eV.", "At 633 nm, by axis, ε is 0.31 + 19i across c and −2.1 + 17i along c.", "The absorption of a small sphere of it in water has no strong, clear peak between 0.5 and 5 eV, but rises to 74 μm² per μm³ by 5 eV. The sphere's plasmon needs ε₁ near −3.5 and a small ε₂.", "From 2.87 eV to 3.47 eV, ε₁ is negative for one polarisation and positive for another, and that is the widest of several such stretches. But to count as hyperbolic it has to be larger in size than ε₂ in both, and no such range is 0.05 eV wide. Within that stretch it comes nearest at 3.24 eV, where ε is −4.0 + 12i across c and 2.1 + 12i along c.", "The remaining notes are on the crystal's structure and ground state.", "Learned potentials relaxed some other structures of this formula and put them higher, and DFT didn't calculate them, so one may still be lower."]}, "run_times": {"this_property": ["Our DFT code, r²SCAN single point with independent-particle optics (9 atoms, 396 k-points, 65 empty bands): 48 min on 4 vCPUs (Intel Xeon)."]}}